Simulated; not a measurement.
{"formula": "SrTaO2N", "space_group": "Pmn2_1", "property": "elastic stiffness", "method": {"name": "r²SCAN, from the stresses under strains of about 1% with the atoms relaxed, at 0 K", "program": "dft", "known_error": "In our tests of r²SCAN on semiconductors and insulators without moments, the bulk modulus was typically 6% from the measured one (167 crystals), and the shear modulus 4%, mostly too high (57)."}, "notes": ["The constants are the independent ones, in Voigt's notation, with x along a and y in the plane of a and b.", "The first three moduli are a polycrystal's, as Hill's means of Reuss's and Voigt's bounds, and they give the sound speeds and the Debye temperature. The hydrostatic bulk modulus is a single crystal's, in the limit of zero pressure. The minimum conductivity is Cahill's estimate of what vibrations alone would carry in the same solid fully disordered, at high temperature, and isn't the crystal's.", "An elastically stable crystal can still have unstable vibrations.", "The values leave out spin–orbit coupling.", "The remaining notes are on the crystal's structure and ground state.", "The gap in r²SCAN is typically 20 to 30% too narrow, by our tests."], "structure": {"cell": {"a": 7.916, "b": 5.768, "c": 5.748}, "sites": [["Sr", "2a", 0, 0.23, 0], ["Sr", "2a", 0, 0.7669, 0.4982], ["Ta", "4b", 0.2486, 0.2688, 0.493], ["O", "2a", 0, 0.2311, 0.5559], ["O", "2a", 0, 0.7702, 0.9623], ["O", "4b", 0.2262, 0.9979, 0.2665], ["N", "4b", 0.2264, 0.4997, 0.2566]], "relaxed_in": "r²SCAN", "starting_structure": "a calculated one from the Open Quantum Materials Database"}, "values": {"bulk_modulus_GPa": 158, "shear_modulus_GPa": 97.7, "young_modulus_GPa": 243, "poisson_ratio": 0.24, "elastically_stable": true, "elastic_constants_GPa": {"C11": 350, "C12": 92.4, "C13": 89.8, "C22": 297, "C23": 63.3, "C33": 298, "C44": 57.0, "C55": 110, "C66": 107}, "density_g_per_cm3": 7.96, "hydrostatic_bulk_modulus_GPa": 157, "bulk_modulus_bounds_GPa": [157, 159], "shear_modulus_bounds_GPa": [93.9, 101], "universal_anisotropy_index": 0.41, "bulk_over_shear_modulus": 1.62, "young_moduli_along_x_y_z_GPa": [304, 266, 269], "linear_compressibilities_along_x_y_z_per_TPa": [1.63, 2.36, 2.37], "longitudinal_sound_speed_km_per_s": 6.02, "transverse_sound_speed_km_per_s": 3.5, "mean_sound_speed_km_per_s": 3.89, "debye_temperature_K": 490, "minimum_lattice_thermal_conductivity_W_per_m_K": 1.3}, "ground_state": {"method": "r²SCAN", "program": "dft", "energy_above_hull_meV_per_atom": 0, "magnetic_order": "none"}, "run_times": {"this_property": ["r²SCAN relaxation in a fixed cell for the elastic constants, 7 runs (20 atoms, 72 k-points): from 19 s to 32 s (both of those: 6 steps) on 16 vCPUs, summing to 2.8 min."]}}